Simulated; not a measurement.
{"formula": "Cs2Na2USe4", "space_group": "C2/m", "property": "effective masses", "method": {"name": "r²SCAN+rVV10 without spin–orbit coupling or phonons, as the bare bands' conductivity masses, averaged over each edge's carriers at 300 K", "program": "The DFT code and BoltzTraP2 26.3.1"}, "notes": ["A carrier's mass is the harmonic mean over directions.", "The distance to the next band is the least at one k-point, among the states within 0.1 eV of the edge.", "The masses are averaged over magnetic domains.", "The moments are held in their order, which a real crystal may have lost at 300 K. Another order, even of nearly the same energy, can halve or double a heavy mass.", "Values are capped at 50 mₑ. A heavier mass is only rough, and the interpolation's noise can make it far too light.", "The magnetic cell is 4 times as large as the crystal's primitive cell. That folds the bands, so the next band can be the same one, brought from another wavevector.", "In reality an actinide's 5f bands are much changed by spin–orbit coupling and by correlation, which are left out, so the figures for any edge that is made of them are only a rough guide.", "The remaining notes are on the crystal's structure and ground state.", "A partly filled 5f shell has several states in r²SCAN, and a calculation can end in one that is up to 0.1 eV per atom above the lowest, with another gap and another ranking of the magnetic orders.", "The ground state's moments on uranium are the spins alone, without the orbital moments that spin–orbit coupling brings. The real moments on uranium, and their order, may be quite different, or they may vanish.", "r²SCAN puts the filled 5f levels of uranium too high and the empty ones too low, so the real gap may be much wider than r²SCAN's.", "With spin–orbit coupling a gap in r²SCAN+rVV10 is usually too narrow, so it needn't be nearer the real one than the gap without.", "r²SCAN+rVV10 can choose the wrong magnetic order, or give one to a crystal that really has none."], "caution": "Some of these results are doubtful; see the notes after them.", "structure": {"cell": {"a": 16.472, "b": 4.463, "c": 8.289, "beta": 110.1}, "sites": [["Cs", "4i", 0.1352, 0, 0.5615], ["Na", "4i", 0.3206, 0, 0.0267], ["U", "2a", 0, 0, 0], ["Se", "4i", 0.1828, 0, 0.1695], ["Se", "4i", 0.4933, 0, 0.2248]], "relaxed_in": "r²SCAN+rVV10", "starting_structure": "a calculated one from the Alexandria database"}, "values": {"electron_mass_mₑ": 46, "electron_masses_by_direction_mₑ": {"at 22° from [101]": 37, "along b": 38, "at 16° from [10−1]": "over 50"}, "electron_density_of_states_mass_mₑ": 11, "effective_density_of_conduction_states_at_300_K_per_cm3": 9.2e+20, "distance_to_the_next_conduction_band_of_its_spin_eV": 0.1, "hole_mass_mₑ": "over 50", "hole_masses_by_direction_mₑ": {"along b": 23, "at 2° from the normal to the ab plane": "over 50", "at 2° from a": "over 50"}, "hole_density_of_states_mass_mₑ": 15, "effective_density_of_valence_states_at_300_K_per_cm3": 1.4e+21, "distance_to_the_next_valence_band_of_its_spin_eV": 0.0}, "ground_state": {"method": "r²SCAN+rVV10", "program": "dft", "energy_above_hull_meV_per_atom": 34, "magnetic_order": "antiferromagnetic"}, "notes_on_the_results": {"notes": ["Electrons: 37.1 mₑ at 22° from [101], 38.2 along b and 80 at 16° from [10−1], with a harmonic mean of 45.7. Their density-of-states mass, with all bands and valleys, is 11.1 mₑ. At the edge's own wavevector, the next band of its spin lies 0.14 eV higher. Among the states within 0.1 eV of the edge, that vertical distance falls to about 0.10 eV.", "Holes: 23.4 mₑ along b, 120 at 2° from the normal to the ab plane and 180 at 2° from a, with a harmonic mean of 53. Their density-of-states mass, with all bands and valleys, is 14.8 mₑ. At the edge's own wavevector, the next band of its spin lies 0.04 eV lower. Among the states within 0.1 eV of the edge, that vertical distance falls to zero.", "The gap of these bands, 0.97 eV, is well under HSE06's, 2.62, so their edges may be other states than the real ones, or have other shapes.", "The interpolation failed our checks on a uniform k-mesh of 60 points, so these masses are from one of 140, with any finer points near the band edges.", "The remaining notes are on the crystal's structure and ground state.", "The ground state's band edges weren't searched for again with spin–orbit coupling, so its gap with that may be too wide."], "on_the_method": {"known_error": "We have no test on magnets or on bands as narrow as its electrons' and holes', whose masses depend strongly on the functional, and whose real carriers often hop as small polarons."}}, "run_times": {"this_property": ["r²SCAN+rVV10 single point with band energies, 10 runs (36 atoms, 60 k-points, spin-polarised): from 1.9 min (bands at 40 k-points) to 18 min (bands at 320 k-points) on 16 vCPUs, summing to 81 min.", "BoltzTraP2, band interpolation and Boltzmann transport, 2 runs (36 atoms, 20 bands): 3 s (31 irreducible k-points) and 3 s (255 irreducible k-points) on 4 vCPUs (Intel Xeon).", "Together these used 22 vCPU-hours."]}}